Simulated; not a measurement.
{"title": "Ga(CH₃)₃(g) + H* → Ga(CH₃)₂* + CH₄(g), at a surface Ge atom next to Ge on H-covered Si(001)-2×1", "sort": "exchange with a surface group", "process": "epitaxy on Si from the vapour, or its doping, pretreatment or contamination", "equation": "Ga(CH₃)₃(g) + H* → Ga(CH₃)₂* + CH₄(g)", "surface": "H-covered Si(001)-2×1: rows of dimers, eight to a cell. Each dangling bond bears H. The site is the two atoms of one dimer (Ge and Ge), which each bear H. The step takes place at the first of those two atoms. In the equation, * marks a group on the surface.", "molecules": ["trimethylgallium"], "series": [{"series": "exchange with a surface group, as the reaction changes (crystal: Si; face: (001)-2×1; cover of the other sites: H; at a surface Ge atom next to Ge)", "what_changes": "the reaction", "here": "Ga(CH₃)₃(g) + H* → Ga(CH₃)₂* + CH₄(g)"}, {"series": "exchange with a surface group, as the site's atoms change (reaction: Ga(CH₃)₃(g) + H* → Ga(CH₃)₂* + CH₄(g); crystal: Si; face: (001)-2×1; cover of the other sites: H)", "what_changes": "the site's atoms", "here": "at a surface Ge atom next to Ge"}], "method": {"slab": "The slab has 7 atomic layers, and was built at the bulk's r²SCAN+rVV10 lattice constants. Its lowest two layers are held, as is the underside's ending of H. The top's reconstruction and cover were chosen, and weren't tested against others. For this record DFT relaxed all but the 64 held atoms of the slab's 160 (Ge₂Si₁₁₀H₄₈), in a periodic cell of 15.37 by 15.37 Å at 90° (2.36 nm²) that is 27.5 Å high. Any DFT that went into making the slab beforehand, as for its lattice constants, was done in our DFT code, another plane-wave PAW code.", "dft": "Plane-wave PAW DFT in VASP 6.6.1, with a cutoff of 500 eV, the single k-point (0.25, 0.25), Gaussian smearing of 0.02 eV and a dipole correction. Each gas is one molecule in a box, at the same cutoff. The PAW datasets are VASP's C_GW_new, Ga_d, Ge_d, H_GW and Si, whose projectors are applied in real space on slabs. Structures were converged on r²SCAN+rVV10's own forces, to 0.03 eV/Å unless a doubt says otherwise, by our optimiser, in which a learned potential only chooses the next point. Each energy is then a single point from a fresh start, with its total moment held at a whole number. Where a closed shell on a slab had orbitals that polarise easily, or a narrow gap, a start with opposed moments was tried too, and a triplet if that won, if the gap was narrow or, in r²SCAN+rVV10, if one atom had filled and empty levels close together. A molecule with a small gap was tried at other total moments. Other methods began from r²SCAN+rVV10's moments, and on a slab kept an open shell's total. The lowest state is given, and that search can miss a lower one. The values in HSE06-D3(BJ), rev-vdW-DF2 and RPBE are such single points on r²SCAN+rVV10's structures, and not those methods' own minima or saddles. RPBE has no dispersion term, so can put a state that dispersion binds, as it does a large adsorbed molecule, far too high. Short launches in RPBE start each run, seed its spins, and print the charges of r²SCAN+rVV10's orbitals, which they then hold still. Their energies and forces, of which VASP can warn, aren't used.", "search": "Paths were searched with the potential PET-MAD (PET-MAD-S 1.6, learned from r²SCAN without spin), with D3(BJ) added. From 1 choice of reacting atoms it relaxed 112 poses with the bonds half made, tried to climb from 16 of them to saddles, and drove the bonds from 10 other starts, and found 10 paths, repeats included. 2 of the lowest paths were then tried in DFT. The record gives one that runs downhill from the gas if there is one, and otherwise the lowest, preferring those without side reactions. Each saddle has a negative curvature in DFT, and was followed down on both sides. A lower path, or another reaction altogether, may exist. Any barrier between the gas and the path's start wasn't searched for in DFT.", "clusters": "A value “on a cluster” is the slab's in HSE06-D3(BJ), plus the named method's less HSE06-D3(BJ)'s on C3H19GaGe2Si2, which is cut from each structure around the reacting atoms, with H on its 8 cut bonds. A gas is its own cluster. Those runs are PySCF's, all-electron and scalar-relativistic (X2C), with density fitting and no counterpoise correction. The functionals are in x2c-TZVPPall with added diffuse functions, and the VV10 and rVV10 terms are evaluated on densities that were converged without them. CCSD(T) is on restricted Hartree–Fock orbitals in x2c-TZVPPall, with a frozen core, and without the empty natural orbitals that MP2 and HSE06 hardly fill. MP2 adds those orbitals and the step to x2c-QZVPPall with diffuse functions, without extrapolating. Whatever the cluster leaves out, such as most of a molecule's binding by dispersion, stays the hybrid's. As a test of the cut, the change from r²SCAN+rVV10 to HSE06-D3(BJ) in the barrier differs by 0.01 eV between cluster and slab, or 1% of that value. In six other cases, ωB97M-V's values on a cluster lay a mean 0.07 eV (6%) from its values on the whole slab in our DFT code, mostly binding more, and 0.19 eV (25%) for one adsorption.", "zero_point_terms": "They are harmonic, from the vibrations of 19 atoms at and around the reacting bonds, with all the others held. Each is for r²SCAN+rVV10's own states, and needn't suit a method whose value is between others. DFT's are from central differences of 0.03 Å, which soften the turning of an X–H, so that a free H₂'s or HF's reads up to about 200i cm⁻¹. "}, "known_errors": ["This sort of step hasn't been checked against measurements. Where 17 of our saddles' energies from the gas were set against experiments, mostly for small molecules on silicon and metals, r²SCAN+rVV10 was off by 0.38 eV on average (70% of their mean size), and too low in 16. On the same structures the error was 0.30 eV (55%) in rev-vdW-DF2, 0.28 eV (51%) in RPBE. These checks, and any counts of repeated searches, are from calculations in our DFT code, another code. On our DFT code's structures for 81 cases, VASP's barriers and energies differed from that code's by a mean 0.016 eV in r²SCAN+rVV10 (1.4% of their mean size), by 0.009 eV or less in HSE06-D3(BJ) and RPBE (under 1%), and by 0.031 eV in rev-vdW-DF2 (3%). In the 38 quickest of 64 cases that were repeated whole, r²SCAN+rVV10's values differed by a median 0.013 eV (1%). But three of those searches ended with another path or site, and had values up to fourfold, or 1.5 eV, apart.", "In 94 random steps of this kind, a second search with two to four times the tries found a path more than 0.1 eV lower, or one with no barrier, in 6, where barriers averaged 1.0 eV. Six slower ones hadn't ended, and neither search can find a mechanism that wasn't among its routes.", "In our DFT code, a finer k-mesh moved barriers and reaction energies by under 0.01 eV on average (under 1%), and by 0.17 eV at most.", "Energies are electronic ones, extrapolated to no smearing, with no zero-point, thermal or entropy terms and no spin–orbit coupling. They hold for this slab and coverage, and the slab's size wasn't varied for this case."], "reacting_bonds": {"site_and_mechanism": "the two bonds swap partners", "bonds_to_form": ["Ga161–Ge11", "C162–H159"], "bonds_to_break": ["Ga161–C162", "Ge11–H159"]}, "outcome": "One saddle was found on the path.", "values": [{"quantity": "barrier", "definition": "The energy of the saddle less that of the path's start.", "eV": {"r²SCAN+rVV10": 0.84, "CCSD(T) on a cluster": 1.09, "HSE06-D3(BJ)": 0.9, "rev-vdW-DF2": 0.8, "RPBE": 0.95, "ωB97M-V on a cluster": 1.15}, "agreement": "The slab's 3 methods with dispersion span 0.10 eV, or 12% of r²SCAN+rVV10's value.", "zero_point_term_to_add_eV": {"r²SCAN+rVV10": 0.0}}, {"quantity": "saddle's energy from the gas", "definition": "The energy of the saddle less that of the reactants apart. It's negative where the saddle lies below the gas's level.", "eV": {"r²SCAN+rVV10": 0.37, "CCSD(T) on a cluster": 0.59, "HSE06-D3(BJ)": 0.36, "rev-vdW-DF2": 0.37, "RPBE": 1.22, "ωB97M-V on a cluster": 0.66}, "agreement": "The slab's 3 methods with dispersion agree on the sign, and span 0.01 eV, or 3% of r²SCAN+rVV10's value. RPBE, without dispersion, has the same sign as r²SCAN+rVV10.", "zero_point_term_to_add_eV": {"r²SCAN+rVV10": 0.01}}, {"quantity": "reverse barrier", "definition": "The energy of the saddle less that of the path's end.", "eV": {"r²SCAN+rVV10": 1.72, "CCSD(T) on a cluster": 1.97, "HSE06-D3(BJ)": 1.81, "rev-vdW-DF2": 1.68, "RPBE": 1.85, "ωB97M-V on a cluster": 2.0}, "agreement": "The slab's 3 methods with dispersion span 0.13 eV, or 8% of r²SCAN+rVV10's value.", "zero_point_term_to_add_eV": {"r²SCAN+rVV10": -0.11}}, {"quantity": "largest rise", "definition": "Each method's own largest rise from one state to a later one, between the reactants and the products, among the states that it calculated. In r²SCAN+rVV10 it's from the path's start to the saddle.", "eV": {"r²SCAN+rVV10": 0.84, "CCSD(T) on a cluster": 1.09, "HSE06-D3(BJ)": 0.9, "rev-vdW-DF2": 0.8, "RPBE": 1.22, "ωB97M-V on a cluster": 1.15}, "agreement": "The slab's 3 methods with dispersion span 0.10 eV, or 12% of r²SCAN+rVV10's value.", "zero_point_term_to_add_eV": {"r²SCAN+rVV10": 0.0}}, {"quantity": "adsorption energy", "definition": "The energy of the path's start less that of the reactants apart. It's negative where the gas binds, before it reacts. Only places near the reacting sites were searched.", "eV": {"r²SCAN+rVV10": -0.46, "CCSD(T) on a cluster": -0.51, "HSE06-D3(BJ)": -0.54, "rev-vdW-DF2": -0.43, "RPBE": 0.28, "ωB97M-V on a cluster": -0.48}, "agreement": "The slab's 3 methods with dispersion agree on the sign, and span 0.11 eV, or 24% of r²SCAN+rVV10's value. RPBE, without dispersion, has the opposite sign to r²SCAN+rVV10.", "zero_point_term_to_add_eV": {"r²SCAN+rVV10": 0.02}}, {"quantity": "reaction energy", "definition": "The energy of the products apart less that of the reactants apart. It's negative where the step releases energy. The surface after was relaxed from this path's end, and may not be in its lowest form.", "eV": {"r²SCAN+rVV10": -1.15, "CCSD(T) on a cluster": -1.19, "HSE06-D3(BJ)": -1.26, "rev-vdW-DF2": -1.15, "RPBE": -0.82, "ωB97M-V on a cluster": -1.14}, "agreement": "The slab's 3 methods with dispersion agree on the sign, and span 0.11 eV, or 10% of r²SCAN+rVV10's value. RPBE, without dispersion, has the same sign as r²SCAN+rVV10.", "zero_point_term_to_add_eV": {"r²SCAN+rVV10": 0.09}}, {"quantity": "reaction energy before anything leaves", "definition": "The energy of the path's end less that of the reactants apart.", "eV": {"r²SCAN+rVV10": -1.35, "CCSD(T) on a cluster": -1.38, "HSE06-D3(BJ)": -1.45, "rev-vdW-DF2": -1.31, "RPBE": -0.62, "ωB97M-V on a cluster": -1.34}, "agreement": "The slab's 3 methods with dispersion agree on the sign, and span 0.14 eV, or 10% of r²SCAN+rVV10's value. RPBE, without dispersion, has the same sign as r²SCAN+rVV10.", "zero_point_term_to_add_eV": {"r²SCAN+rVV10": 0.13}}, {"quantity": "desorption energy of what leaves", "definition": "The energy of the products apart less that of the path's end. It includes the surface's relaxation afterwards, and no barrier to it was searched for.", "eV": {"r²SCAN+rVV10": 0.2, "CCSD(T) on a cluster": 0.19, "HSE06-D3(BJ)": 0.19, "rev-vdW-DF2": 0.16, "RPBE": -0.19, "ωB97M-V on a cluster": 0.2}, "agreement": "The slab's 3 methods with dispersion agree on the sign, and span 0.04 eV, or 20% of r²SCAN+rVV10's value. RPBE, without dispersion, has the opposite sign to r²SCAN+rVV10.", "zero_point_term_to_add_eV": {"r²SCAN+rVV10": -0.04}}], "rate_constants": {"about": "log₁₀ of rates in s⁻¹ over one saddle at one site, by harmonic transition-state theory. Each takes its method's energies, and r²SCAN+rVV10's quantum vibrations of the atoms that the zero-point terms cover, with those under 50 cm⁻¹ raised to that. The spread is that of the methods with dispersion. It isn't the whole error, since tunnelling, other paths, anharmonic motion and the other atoms' entropy are left out. None is given where a barrier is too low for the theory, or from a molecule that the method binds by under 3kT. They haven't been checked against measurements, and aren't rates of growth or etching.", "tables": [{"of": "From the gas over the saddle. It's for a free site and an ideal gas at 1 Torr, and holds while adsorbed molecules mostly desorb again. None is given where they would mostly fill the site.", "rates": [{"celsius": 400, "log10_per_second": {"r²SCAN+rVV10": -2.2, "CCSD(T) on a cluster": -3.8, "HSE06-D3(BJ)": -2.1, "rev-vdW-DF2": -2.1, "RPBE": -8.5, "ωB97M-V on a cluster": -4.3}, "spread_in_decades": 2.2}, {"celsius": 600, "log10_per_second": {"r²SCAN+rVV10": -1.3, "CCSD(T) on a cluster": -2.6, "HSE06-D3(BJ)": -1.2, "rev-vdW-DF2": -1.3, "RPBE": -6.2, "ωB97M-V on a cluster": -3.0}, "spread_in_decades": 1.8}, {"celsius": 800, "log10_per_second": {"r²SCAN+rVV10": -0.8, "CCSD(T) on a cluster": -1.8, "HSE06-D3(BJ)": -0.7, "rev-vdW-DF2": -0.7, "RPBE": -4.8, "ωB97M-V on a cluster": -2.1}, "spread_in_decades": 1.4}, {"celsius": 1000, "log10_per_second": {"r²SCAN+rVV10": -0.3, "CCSD(T) on a cluster": -1.2, "HSE06-D3(BJ)": -0.3, "rev-vdW-DF2": -0.3, "RPBE": -3.7, "ωB97M-V on a cluster": -1.5}, "spread_in_decades": 1.2}]}, {"of": "From the path's start over the saddle. The molecule can desorb instead, so this doesn't rank gases by how readily they react.", "rates": [{"celsius": 400, "log10_per_second": {"r²SCAN+rVV10": 5.6, "CCSD(T) on a cluster": 3.7, "HSE06-D3(BJ)": 5.1, "rev-vdW-DF2": 5.9, "RPBE": null, "ωB97M-V on a cluster": 3.3}, "spread_in_decades": 2.6}, {"celsius": 600, "log10_per_second": {"r²SCAN+rVV10": 7.0, "CCSD(T) on a cluster": 5.5, "HSE06-D3(BJ)": 6.6, "rev-vdW-DF2": 7.2, "RPBE": null, "ωB97M-V on a cluster": 5.2}, "spread_in_decades": 2.0}, {"celsius": 800, "log10_per_second": {"r²SCAN+rVV10": 7.9, "CCSD(T) on a cluster": 6.7, "HSE06-D3(BJ)": 7.6, "rev-vdW-DF2": 8.1, "RPBE": null, "ωB97M-V on a cluster": 6.5}, "spread_in_decades": 1.6}, {"celsius": 1000, "log10_per_second": {"r²SCAN+rVV10": 8.5, "CCSD(T) on a cluster": 7.5, "HSE06-D3(BJ)": 8.3, "rev-vdW-DF2": 8.7, "RPBE": null, "ωB97M-V on a cluster": 7.3}, "spread_in_decades": 1.4}]}]}, "notes": ["HSE06-D3(BJ)'s exact exchange is on VASP's coarser grid (PRECFOCK = Fast). "], "states": {"about": "All of these are r²SCAN+rVV10's, unless a key names another method. An atom's number is its place in the cell, and a bonded neighbour is any atom within about 1.3 times the sum of the covalent radii, which at a saddle can be a mere contact. Energies count from the surface before the step, with any arriving gas far away. An imaginary wavenumber is from DFT's curvature along a direction that the optimiser's model gave, so its size is roughly a lower limit. Stiff vibrations are the harmonic ones above 1300 cm⁻¹, of the atoms around the reacting bonds alone. A slab's gap and edges are those of the whole thin slab at its k-points, surface states and underside included, so they aren't the material's own. Those points omit Γ, so they can overstate even the slab's gap, and serve only to compare states. Where a molecule has no bound empty level, its LUMO is a state of its box. The dipole is the whole cell's, and is positive where its positive end is on top. Bader's charges are left out where their basins were doubtful, and on a slab with covalent bonds between like atoms, where their signs can mislead. Hirshfeld's are on another scale, and are usually several times smaller. ", "in_order": [{"state": "the surface before the step", "is": "a minimum", "lengths_Å": {"Ge11–H159": 1.54}, "stiff_vibrations_per_cm": [2061, 2067], "bonded_neighbours_Å": {"Ge11": "H159 1.54, Si23 2.39, Si27 2.39, Ge12 2.49", "H159": "Ge11 1.54"}, "hirshfeld_charges_e": {"Ge11": 0.06, "H159": -0.06}, "gap_eV": {"r²SCAN+rVV10": 1.99, "HSE06-D3(BJ)": 2.42}, "band_edges_from_the_vacuum_eV": {"r²SCAN+rVV10": {"highest_filled": -5.38, "lowest_empty": -3.39}, "HSE06-D3(BJ)": {"highest_filled": -5.61, "lowest_empty": -3.19}}, "dipole_e_Å": 0.21}, {"state": "the arriving gas", "is": "a molecule of GaC₃H₉", "lengths_Å": {"Ga161–C162": 1.96}, "bonded_neighbours_Å": {"Ga161": "C170 1.96, C166 1.96, C162 1.96", "C162": "H165 1.09, H164 1.09, H163 1.10, Ga161 1.96"}, "hirshfeld_charges_e": {"Ga161": 0.48, "C162": -0.25}, "homo_lumo_gap_eV": {"r²SCAN+rVV10": 5.42, "HSE06-D3(BJ)": 6.16}}, {"state": "the path's start", "is": "a minimum", "energy_eV": -0.46, "lengths_Å": {"Ga161–Ge11": 3.48, "C162–H159": 2.77, "Ga161–C162": 1.97, "Ge11–H159": 1.56}, "bonded_neighbours_Å": {"Ge11": "H159 1.56, Si27 2.39, Si23 2.39, Ge12 2.49", "H159": "Ge11 1.56", "Ga161": "C166 1.97, C162 1.97, C170 1.98", "C162": "H164 1.09, H165 1.09, H163 1.10, Ga161 1.97"}, "hirshfeld_charges_e": {"Ge11": 0.08, "H159": -0.06, "Ga161": 0.4, "C162": -0.24}, "gap_eV": {"r²SCAN+rVV10": 1.99, "HSE06-D3(BJ)": 2.42}, "dipole_e_Å": 0.08}, {"state": "the saddle", "is": "a saddle", "energy_eV": 0.37, "lengths_Å": {"Ga161–Ge11": 2.77, "C162–H159": 1.58, "Ga161–C162": 2.16, "Ge11–H159": 1.87}, "angles_deg": {"C162–Ga161–Ge11": 88, "H159–Ge11–Ga161": 38, "Ga161–C162–H159": 52, "Ge11–H159–C162": 177}, "imaginary_wavenumber_per_cm": 1055, "bonded_neighbours_Å": {"Ge11": "H159 1.87, Si23 2.41, Si27 2.41, Ge12 2.50, Ga161 2.77", "H159": "Ga161 1.72, Ge11 1.87", "Ga161": "H159 1.72, C166 1.95, C170 1.95, C162 2.16, Ge11 2.77", "C162": "H164 1.09, H165 1.09, H163 1.10, Ga161 2.16"}, "hirshfeld_charges_e": {"Ge11": 0.0, "H159": 0.0, "Ga161": 0.37, "C162": -0.18}, "gap_eV": {"r²SCAN+rVV10": 1.98, "HSE06-D3(BJ)": 2.41}, "dipole_e_Å": 0.49}, {"state": "the path's end", "is": "a minimum", "energy_eV": -1.35, "lengths_Å": {"Ga161–Ge11": 2.44, "C162–H159": 1.1, "Ga161–C162": 3.12, "Ge11–H159": 3.39}, "bonded_neighbours_Å": {"Ge11": "Si23 2.40, Si27 2.40, Ga161 2.44, Ge12 2.51", "H159": "C162 1.10", "Ga161": "C166 1.96, C170 1.96, Ge11 2.44", "C162": "H165 1.09, H164 1.09, H163 1.09, H159 1.10"}, "hirshfeld_charges_e": {"Ge11": -0.05, "H159": 0.03, "Ga161": 0.37, "C162": -0.15}, "gap_eV": {"r²SCAN+rVV10": 1.98, "HSE06-D3(BJ)": 2.41}, "dipole_e_Å": 0.48}, {"state": "the surface after the step", "is": "a minimum", "lengths_Å": {"Ga161–Ge11": 2.44}, "bonded_neighbours_Å": {"Ge11": "Si23 2.40, Si27 2.40, Ga161 2.44, Ge12 2.51", "Ga161": "C166 1.96, C170 1.96, Ge11 2.44"}, "hirshfeld_charges_e": {"Ge11": -0.05, "Ga161": 0.39}, "gap_eV": {"r²SCAN+rVV10": 1.98, "HSE06-D3(BJ)": 2.41}, "band_edges_from_the_vacuum_eV": {"r²SCAN+rVV10": {"highest_filled": -5.2, "lowest_empty": -3.22}, "HSE06-D3(BJ)": {"highest_filled": -5.44, "lowest_empty": -3.03}}, "dipole_e_Å": 0.44}, {"state": "the leaving gas", "is": "a molecule of CH₄", "lengths_Å": {"C162–H159": 1.09}, "bonded_neighbours_Å": {"H159": "C162 1.09", "C162": "H165 1.09, H159 1.09, H164 1.09, H163 1.09"}, "hirshfeld_charges_e": {"H159": 0.04, "C162": -0.16}, "homo_lumo_gap_eV": {"r²SCAN+rVV10": 9.67, "HSE06-D3(BJ)": 10.15}}]}, "structures": {"about": "Positions in Å of the reacting groups and the atoms that hold them, with the vacuum along +z. The slab is periodic in its plane, so two bonded atoms may be printed a cell apart. The minima and saddles are r²SCAN+rVV10's.", "the path's start": "Ge11 8.38 7.70 14.97; Ge12 10.87 7.69 15.02; Si23 7.78 5.72 13.77; Si27 7.79 9.66 13.74; H159 7.79 7.80 16.40; Ga161 7.24 6.85 18.14; C162 6.72 8.63 18.82; H163 6.30 8.52 19.82; H164 7.57 9.31 18.88; H165 5.94 9.09 18.19; C166 9.04 6.13 18.50; H167 9.02 5.54 19.42; H168 9.39 5.47 17.70; H169 9.77 6.93 18.63; C170 5.82 5.66 17.45; H171 5.78 5.69 16.35; H172 5.98 4.62 17.74; H173 4.83 5.98 17.81", "the saddle": "Ge11 8.34 7.68 15.11; Ge12 10.85 7.69 15.02; Si23 7.79 5.76 13.77; Si27 7.80 9.61 13.77; H159 7.58 8.30 16.70; Ga161 7.53 6.84 17.62; C162 6.97 8.89 18.02; H163 6.64 8.64 19.04; H164 7.76 9.64 18.10; H165 6.11 9.29 17.49; C166 9.23 6.45 18.49; H167 9.05 6.17 19.53; H168 9.74 5.62 18.00; H169 9.89 7.32 18.47; C170 5.89 5.81 17.36; H171 5.61 5.79 16.31; H172 6.03 4.78 17.70; H173 5.07 6.26 17.92", "the path's end": "Ge11 8.33 7.68 15.10; Ge12 10.83 7.69 15.02; Si23 7.80 5.76 13.75; Si27 7.80 9.61 13.78; H159 6.00 9.43 16.83; Ga161 7.57 7.39 17.40; C162 5.61 9.79 17.79; H163 6.16 9.35 18.63; H164 5.72 10.87 17.82; H165 4.56 9.51 17.87; C166 8.70 8.16 18.81; H167 8.23 8.11 19.79; H168 9.64 7.61 18.85; H169 8.94 9.20 18.58; C170 6.06 6.17 17.73; H171 5.59 5.84 16.80; H172 6.43 5.30 18.27; H173 5.31 6.66 18.35"}, "run_times": ["relaxations with the learned potential PET-MAD and D3(BJ) (160 atoms): 36 s on 8 vCPUs (AMD EPYC).", "search for the step's paths with the learned potential PET-MAD and D3(BJ) (173 atoms): 1,269 s on 16 vCPUs (AMD EPYC).", "single points of a molecule or a capped cluster in HSE06-D3(BJ), ωB97M-V, r²SCAN+rVV10, in a triple-zeta basis, in PySCF, 7 runs (5 to 27 atoms): 21 to 294 s each on 8 vCPUs (AMD EPYC).", "CCSD(T) of a molecule or a capped cluster in a triple-zeta basis, with MP2 in a quadruple-zeta one, in PySCF, 3 runs (5 to 14 atoms): 12 to 167 s each on 8 vCPUs (AMD EPYC).", "CCSD(T) of a molecule or a capped cluster in a triple-zeta basis, with MP2 in a quadruple-zeta one, in PySCF, in which at least one calculation stopped for want of memory, 3 runs (27 atoms): 104 to 132 s each on 16 vCPUs (AMD EPYC).", "CCSD(T) of a molecule or a capped cluster in a triple-zeta basis, with MP2 in a quadruple-zeta one, in PySCF, 3 runs (27 atoms): 1,582 to 2,186 s each on 32 vCPUs (AMD EPYC).", "CCSD(T) of a molecule or a capped cluster in a triple-zeta basis, with MP2 in a quadruple-zeta one, in PySCF (22 atoms): 1,166 s on 16 vCPUs (AMD EPYC)."]}